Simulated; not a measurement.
{"formula": "Ga4Al2Bi", "space_group": "C2/m", "property": "plasma frequency and Fermi velocity", "method": {"name": "r²SCAN", "program": "The DFT code and BoltzTraP2 26.3.1", "known_error": "In our tests on 28 metals, its plasma frequencies missed the measured ones by 13% in the median and were mostly too high, most of all in the magnets Fe and FeSn, at 1.7 and 2.6 times the measured."}, "notes": ["BoltzTraP2 interpolated the bands from 3302 irreducible k-points. The sums over the Fermi surface are at 300 K, without spin–orbit coupling. The plasma frequency is Drude's, unscreened. All electrons are taken to have one mean free path λ, which isn't calculated. Correlations that make electrons heavier are left out."], "structure": {"cell": {"a": 9.423, "b": 6.325, "c": 5.155, "beta": 115.4}, "sites": [["Ga", "8j", 0.1976, 0.2119, 0.7094], ["Al", "4i", 0.4624, 0, 0.7203], ["Bi", "2a", 0, 0, 0]], "relaxed_in": "r²SCAN", "starting_structure": "a calculated one from the Alexandria database"}, "values": {"plasma_frequency_eV": 8.29, "rms_fermi_velocity_1e5_m_per_s": 11.9, "resistivity_times_mean_free_path_1e-16_ohm_m2": 8.95, "lowest_plasma_frequency_eV": 7.21, "highest_plasma_frequency_eV": 9.61, "resistivity_times_mean_free_path_along_best_axis_1e-16_ohm_m2": 6.82, "resistivity_times_mean_free_path_along_worst_axis_1e-16_ohm_m2": 11.4}, "ground_state": {"method": "r²SCAN", "program": "dft", "energy_above_hull_meV_per_atom": 171, "magnetic_order": "none"}, "notes_on_the_results": {"notes": ["The plasma frequency is 9.61 eV at 9° from a, 7.85 along b and 7.21 at 9° from the normal to the ab plane, with a root mean square of 8.29. On their own k-mesh, these sums have 0.37 states per eV and atom at the Fermi level.", "The resistivity times λ is 6.82 × 10⁻¹⁶ Ω m² at 7° from a, 9.88 along b and 11.4 at 7° from the normal to the ab plane, with a harmonic mean of 8.95."]}, "run_times": {"this_property": ["r²SCAN single point with band energies, 8 runs (7 atoms, 392 k-points): from 9 s (bands at 320 k-points) to 22 s (bands at 1,651 k-points) on 16 vCPUs (AMD EPYC), summing to 1.8 min.", "BoltzTraP2, band interpolation and Boltzmann transport, 3 runs (7 atoms, 6 bands): from 12 s (165 irreducible k-points) to 19 s (1,088 irreducible k-points) on 4 vCPUs (AMD EPYC), summing to 44 s.", "BoltzTraP2, band interpolation and Boltzmann transport (7 atoms, 7 bands, 3,302 irreducible k-points): 33 s on 32 vCPUs (Intel Xeon).", "Together these used 49 vCPU-minutes."]}}